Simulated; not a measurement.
{"formula": "CsMgRhF6", "space_group": "Imma", "property": "relaxed structure and formation energy", "method": {"name": "r²SCAN", "program": "dft", "known_error": "On oxides and halides in our tests, it missed measured formation enthalpies by 0.07 eV per atom and volumes by 1% on average. Its competing phases and elements may have used any of our builds. Put on one zero, their energies agreed within 0.13 meV per atom in nine of ten, but about one magnetic run in fifty ended in another state."}, "notes": ["A learned potential took the relaxation's first steps, and DFT finished it. No distortion of lower symmetry was looked for, except any that an order of spins or orbitals brings, so the crystal may be unstable against one.", "The hull is built from a list of measured and predicted phases of these elements, in the same method. Most of those were relaxed by a learned potential and then loosely by DFT, which in a few left the potential's cell as it was.", "In our tests the cohesive energies of 22 transition metals missed by 0.4 eV per atom on average, and a compound carries its elements' errors in proportion.", "A label such as F1 counts that element's sites, in the structure's order.", "The formation energy is relative to bcc Cs, hcp Mg, fcc Rh and F₂ molecules.", "Our list of phases has no other structure of this formula, so none was compared.", "In our tests on compounds of Rh, Ir, Pd, Pt or Au with oxygen or a halogen, the gap in r²SCAN was typically 30 to 50% narrower than HSE06's, which may itself be too wide."], "values": {"formation_energy_eV_per_atom": -2.83, "energy_above_hull_meV_per_atom": 0, "cohesive_energy_eV_per_atom": 4.29, "band_gap_eV": 1.79, "gap_is_direct": false, "least_direct_gap_eV": 1.83, "density_g_per_cm3": 4.46, "volume_Å3_per_atom": 15.46, "magnetic_order": "none", "dimensions_of_bonding": 3, "is_polar": false, "nearest_neighbours_Å": {"Mg–F": 1.93, "Rh–F": 1.97, "Cs–F": 3.12}, "neighbours": {"Cs": "10 F (5 at 3.12, 1 at 3.29 and 4 at 3.56 Å) [4 more F at 3.67 to 3.74 Å]", "Mg": "6 F (2 at 1.93 and 4 at 1.99 Å) [MgF₆ octahedron]", "Rh": "6 F (4 at 1.97 and 2 at 1.99 Å) [RhF₆ octahedron, angles 85 to 95°]", "F1": "2 Rh at 1.99 Å (132° apart) and 1 Cs at 3.29 Å", "F2": "2 Mg at 1.93 Å (142° apart) and 1 Cs at 3.12 Å", "F3": "1 Rh at 1.97 Å, 1 Mg at 1.99 Å and 2 Cs at 3.12 and 3.56 Å"}, "shortest_distances_of_other_pairs_Å": {"Rh–Rh": 3.64, "Mg–Mg": 3.66, "Mg–Rh": 3.67}, "lowest_mixture_of_other_formulas": [{"formula": "Cs2RhF5", "space_group": "Pnma", "share_of_atoms": 0.444, "formation_energy_eV_per_atom": -2.508, "structure_is_by_analogy": true}, {"formula": "MgF2", "space_group": "P4_2/mnm", "share_of_atoms": 0.333, "formation_energy_eV_per_atom": -3.835, "structure_is_from": "the Materials Project"}, {"formula": "RhF3", "space_group": "R-3c", "share_of_atoms": 0.222, "formation_energy_eV_per_atom": -1.811, "structure_is_from": "the Materials Project"}], "energy_above_that_mixture_meV_per_atom": -34}, "structure": {"cell": {"a": 7.274, "b": 7.319, "c": 10.455}, "sites": [["Cs", "4e", 0, 0.25, 0.6422], ["Mg", "4a", 0, 0, 0], ["Rh", "4c", 0.25, 0.25, 0.25], ["F", "4e", 0, 0.25, 0.3278], ["F", "4e", 0, 0.25, 0.9405], ["F", "16j", 0.1964, 0.0513, 0.1281]], "relaxed_in": "r²SCAN", "before_relaxation": {"source": "a calculated one from the Alexandria database", "space_group": "Imma", "cell": {"a": 7.401, "b": 7.419, "c": 10.638}, "sites": [["Cs", "4e", 0, 0.25, 0.6422], ["Mg", "4a", 0, 0, 0], ["Rh", "4c", 0.25, 0.25, 0.25], ["F", "4e", 0, 0.25, 0.3268], ["F", "4e", 0, 0.25, 0.9405], ["F", "16j", 0.1973, 0.0505, 0.1279]]}}, "notes_on_the_results": {"notes": ["Through its 6 F, Mg shares corners with 2 Mg (Mg–F–Mg 142°) and 4 Rh. Through its 6 F, Rh shares corners with 4 Mg and 2 Rh (Rh–F–Rh 132°). That count leaves out Cs.", "The relaxed crystal is itself among the listed phases, one from Alexandria.", "No moments survive from a start with parallel spins.", "The band gap is indirect, from the zone-boundary point k = (0, 0, 1) to Γ. The least direct gap lies at Γ. Here k is in the reciprocal axes of the conventional cell."]}, "run_times": {"relaxation_and_ground_state": ["The learned potential PET-MAD, first guess at the structure, which DFT may not use (18 atoms): 14 s on 4 vCPUs (Intel Xeon).", "r²SCAN single point, 2 runs (18 atoms): 17 s (5×5×5 k-mesh) and 18 s (48 k-points, spin-polarised) on 4 vCPUs.", "r²SCAN relaxation (18 atoms, 48 k-points, 4 steps): 6 s on 16 vCPUs (AMD EPYC).", "r²SCAN single point with band energies (18 atoms, 48 k-points, bands at 64 k-points): 9 s on 16 vCPUs (AMD EPYC).", "r²SCAN single point with band energies (18 atoms, 48 k-points, bands at 16 k-points): 18 s on 4 vCPUs (Intel Xeon).", "Together these used 8.5 vCPU-minutes."]}}